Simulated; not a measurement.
{"formula": "Ca2Mn3CuGe4", "space_group": "P-4m2", "property": "surface energy and work function", "of": {"face": "(1 0 1)", "terminations": ["2 Ca, with MnCu at 0.97 Å beneath it as cut", "2 Mn, with 2 Ge at 0.51 Å beneath it as cut"]}, "method": {"name": "r²SCAN on a slab", "program": "dft", "known_error": "In our r²SCAN tests on four faces of Fe and Ni, work functions were 0.25 to 1.0 eV too low, and Fe's mean surface energy matched measurement; other magnets' are untested."}, "notes": ["The slab was started in the crystal's magnetic order, and no other was tried at the face.", "The surface stress is rough: in our test on one face of a metal, it went from 0.8 to 1.9 N/m with the mesh and the thickness.", "The moments are sizes, for each element's outermost atoms, however deep those lie. Each is within a sphere whose radius is about 0.4 of its atom's shortest bond, so a change in that bond at the face changes the value by that alone.", "The cut breaks 16.7 Ca–Ge (3.20 to 3.21 Å), 14.7 Ca–Mn (3.35 to 3.43 Å), 6.3 Mn–Ge (2.49 to 2.54 Å), 4.2 Mn–Cu (2.95 Å), 4.2 Mn–Mn (2.95 Å), 2.1 Ca–Cu (3.35 Å) and 2.1 Cu–Ge (2.49 Å) bonds per nm², for the two new faces together.", "The slab's two sides differ, so its energy and stress are their means, and any pair of numbers is in the order of the terminations.", "The slab is bare and stoichiometric. A learned potential (PET-OMat) chose its cut and starting positions, from which r²SCAN relaxed it, with its middle held. A reconstruction may have been missed, and no other thickness was tried.", "The remaining notes are on the crystal's structure and ground state.", "r²SCAN can give a metal moments that are too large, or that the real one lacks, and can choose the wrong order."], "values": {"mean_surface_energy_J_per_m2": 1.24, "work_function_eV": [2.27, 4.14], "mean_tensile_surface_stress_averaged_over_directions_N_per_m": 0.2, "outer_atoms_move_out_from_slab_middle_A": [{"Ca": -0.31}, {"Mn": -0.16}], "moment_within_spheres_of_topmost_atoms_μB": [{"Mn": 3.89}, {"Mn": 3.9}], "their_moment_within_spheres_in_the_crystal_μB": [{"Mn": 3.68}, {"Mn": 3.69}]}, "structure": {"cell": {"a": 4.166, "c": 10.684}, "sites": [["Ca", "2g", 0, 0.5, 0.2546], ["Mn", "1a", 0, 0, 0], ["Mn", "1b", 0.5, 0.5, 0], ["Mn", "1c", 0.5, 0.5, 0.5], ["Cu", "1d", 0, 0, 0.5], ["Ge", "2g", 0, 0.5, 0.6274], ["Ge", "2g", 0, 0.5, 0.8641]], "relaxed_in": "r²SCAN", "starting_structure": "a calculated one, made by putting other elements into a structure from the Materials Project or the Crystallography Open Database and relaxing it with the learned potential PET-OMat", "slab": {"atoms": 30, "thickness_A": 11.6, "surface_cell": {"a": 4.17, "b": 11.47, "gamma": 90.0}}}, "ground_state": {"method": "r²SCAN", "program": "dft", "energy_above_hull_meV_per_atom": 6, "magnetic_order": "ferrimagnetic"}, "notes_on_the_results": {"notes": ["Another cut of this face gives 1.25 J/m², as the mean of its two sides."]}, "run_times": {"this_property": ["The learned potential PET-OMat, first guess at the structure, which DFT may not use (10 atoms): 9 s on 4 vCPUs (Intel Xeon).", "The learned potential PET-OMat, screening and relaxations of candidate slabs, 4 runs (at most 96 atoms): from 22 s (1 face) to 3.5 min (13 faces) on 16 vCPUs (AMD EPYC), summing to 5.4 min.", "r²SCAN relaxation in a fixed cell, 5 runs (spin-polarised, cell with vacuum): from 42 s (10 atoms, 81 k-points, 4 steps) to 5.8 min (30 atoms, 36 k-points, 5 steps) on 16 vCPUs (Intel Xeon), summing to 17 min.", "r²SCAN single point, 9 runs (spin-polarised): from 48 s (10 atoms, 1,183 k-points) to 6.6 min (30 atoms, 65 k-points, cell with vacuum) on 16 vCPUs (Intel Xeon), summing to 22 min.", "Together these used 12 vCPU-hours.", "These runs were for 5 cuts of its faces together."]}}